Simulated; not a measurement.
{"formula": "Sr3P4", "space_group": "Fdd2", "property": "Seebeck coefficient against doping and temperature", "of": {"carriers": "electrons"}, "method": {"name": "Boltzmann equation at a constant relaxation time, on HSE06's bands with spin–orbit coupling, as our own script fitted them to its levels and r²SCAN's", "program": "The DFT code and BoltzTraP2 26.3.1", "known_error": "In our only tests with gaps over 1 eV in r²SCAN, on three oxides and TiCoSb, whose gaps reach 2.2 eV, it fell short of all 14 measured coefficients, typically by a third. Our checks add no k-points between the lines that a note describes, so a value can occasionally be off by several times what they show, above all where many bands cross near an edge, as in a supercell."}, "notes": ["Each mass is that of one parabolic band with as many electrons and the same conductivity or Seebeck coefficient.", "The values without an axis are for grains of all orientations side by side.", "While one sign of carrier conducts, the coefficient depends on how the relaxation time changes with energy, and not on its length. The second set of values has scattering in proportion to the density of states, which in doped crystals missed measurements by more, nearly always falling short, and sometimes had the wrong sign.", "The highest power factor is sought among the dopings of 10¹⁷ to 10²¹ per cm³ that give the coefficient the carriers' own sign, and leave the Fermi level within 0.5 eV of the gap.", "Doping only moves the Fermi level in the static crystal's bands, which is crude at 10²¹ per cm³. Phonon drag and polarons are left out, and whether the crystal can be so doped or so heated isn't calculated."], "caution": "The crystal's structure or ground state is in some doubt; see the notes after the results.", "structure": {"cell": {"a": 14.26, "b": 17.33, "c": 5.833}, "sites": [["Sr", "8a", 0, 0, 0], ["Sr", "16b", 0.0022, 0.1684, 0.5048], ["P", "16b", 0.0808, 0.4988, 1.002], ["P", "16b", 0.0915, 0.1726, 0.9948]], "relaxed_in": "r²SCAN+rVV10", "starting_structure": "a measured one from the Crystallography Open Database"}, "values": {"net_doping_per_cm3": [1e+18, 1e+19, 1e+20, 1e+21], "seebeck_coefficient_microvolt_per_K": {"300 K": [-538, -344, -176, -44], "600 K": [-647, -449, -257, -84], "900 K": [-693, -496, -299, -113]}, "seebeck_coefficient_with_scattering_by_density_of_states_microvolt_per_K": {"300 K": [-449, -256, -99, -25], "600 K": [-567, -370, -188, -51], "900 K": [-630, -432, -241, -75]}, "seebeck_coefficient_by_axis_microvolt_per_K": {"a": {"300 K": [-498, -303, -131, -16], "600 K": [-593, -396, -205, -48], "900 K": [-643, -446, -252, -80]}, "b": {"300 K": [-569, -375, -200, -51], "600 K": [-670, -472, -277, -91], "900 K": [-707, -509, -311, -115]}, "c": {"300 K": [-596, -400, -217, -50], "600 K": [-680, -482, -284, -94], "900 K": [-716, -518, -320, -126]}}, "conductivity_over_relaxation_time_1e18_per_ohm_m_s": {"300 K": [0.036, 0.36, 3.7, 33], "600 K": [0.035, 0.35, 3.5, 30], "900 K": [0.032, 0.32, 3.2, 27]}, "conductivity_over_relaxation_time_by_axis_1e18_per_ohm_m_s": {"a": {"300 K": [0.055, 0.54, 4.5, 18], "600 K": [0.036, 0.35, 3.2, 16], "900 K": [0.026, 0.25, 2.4, 14]}, "b": {"300 K": [0.032, 0.33, 3.7, 44], "600 K": [0.039, 0.39, 4.0, 41], "900 K": [0.039, 0.39, 3.9, 36]}, "c": {"300 K": [0.021, 0.22, 2.8, 36], "600 K": [0.03, 0.31, 3.2, 33], "900 K": [0.032, 0.32, 3.2, 31]}}, "undoped_seebeck_coefficient_microvolt_per_K": {"900 K": -442}, "undoped_seebeck_coefficient_with_scattering_by_density_of_states_microvolt_per_K": {"900 K": -714}, "undoped_seebeck_coefficient_by_axis_microvolt_per_K": {"a": {"900 K": -232}, "b": {"900 K": -630}, "c": {"900 K": -426}}, "undoped_conductivity_over_relaxation_time_1e18_per_ohm_m_s": {"900 K": 0.0014}, "undoped_conductivity_over_relaxation_time_by_axis_1e18_per_ohm_m_s": {"a": {"900 K": 0.0012}, "b": {"900 K": 0.0015}, "c": {"900 K": 0.0014}}, "undoped_carriers_of_each_sign_per_cm3": {"900 K": 3.2e+16}, "fermi_level_above_the_conduction_band_bottom_eV": {"300 K": [-0.09, -0.02, 0.05, 0.22], "600 K": [-0.24, -0.12, 0.01, 0.21], "900 K": [-0.42, -0.24, -0.06, 0.18]}, "conductivity_mass_in_electron_masses": {"300 K": [0.78, 0.78, 0.77, 0.86], "600 K": [0.8, 0.8, 0.81, 0.93], "900 K": [0.88, 0.88, 0.89, 1.0]}, "seebeck_mass_in_electron_masses": {"300 K": [1.4, 1.4, 1.7, 1.5], "600 K": [1.6, 1.6, 1.7, 1.5], "900 K": [1.6, 1.6, 1.6, 1.4]}, "highest_power_factor_over_relaxation_time_1e10_W_per_m_K2_s": {"300 K": 14, "600 K": 30, "900 K": 41}, "doping_at_that_power_factor_per_cm3": {"300 K": 3e+20, "600 K": 4e+20, "900 K": 5e+20}, "seebeck_coefficient_at_that_power_factor_microvolt_per_K": {"300 K": -117, "600 K": -158, "900 K": -173}, "gap_of_these_bands_eV": 1.49}, "ground_state": {"method": "r²SCAN+rVV10", "program": "dft", "energy_above_hull_meV_per_atom": 0, "magnetic_order": "none"}, "notes_on_the_results": {"notes": ["The bands are r²SCAN's, corrected by a fit to HSE06's own levels at 39 k-points. Near the edges the fit misses a point that is left out of it by about 8 meV, on average.", "The bands have a gap of 1.49 eV, against a gap of 1.09 eV in r²SCAN with spin–orbit coupling.", "Within 0.3 eV of their bottom, the conduction bands have minima at Γ (one valley), at the zone-boundary point k = (1, 0, 0) (one valley, shared by 2 bands, 0.05 eV higher) and at Γ (one valley, 0.09 eV higher). Here k is in the reciprocal axes of the conventional cell. Valleys with a barrier of under 15 meV between them count as one. Where two bands cross, the interpolation can make the crossing look like a valley.", "The sums count the calculated bands' states within 1.2 eV of the band edges, with BoltzTraP2's limit on the Fermi function's argument (fd._FD_XMAX) set to 60. For the second set, our script finds the mean squared velocity at each energy in bins of 0.005 meV, on up to eight randomly shifted k-meshes.", "BoltzTraP2 interpolated the bands from 851 k-points that symmetry leaves distinct, and misses further points near the edges by about 1 meV. The crystal's lattice planes lie up to 8.7 Å apart, so each k-point near a band edge was put on a line of 16 across the zone, at right angles to those planes. As a check, the sums were repeated with lines of half as many, and with a Fourier series that is smoother from one line to the next, each time with other random shifts. That changes the given tables of Seebeck coefficients and conductivities by 2% or less, with a coefficient's size taken as at least 86 μV/K and at most 500.", "The undoped values hang on the gap, and the coefficient above all on the assumption that electrons and holes have the same relaxation time. At 900 K they hold only for a perfect crystal, since a real one's defects can outnumber so few carriers. At 300 and 600 K so few carriers cross the gap that they aren't given.", "The remaining notes are on the crystal's structure and ground state.", "At its size, the gap in r²SCAN+rVV10 is typically 20 to 40% too narrow, by our tests, and can be under half the real one."]}, "run_times": {"this_property": ["r²SCAN single point, 2 runs (14 atoms): 14 s (24 k-points) and 38 s (160 k-points) on 4 vCPUs (AMD EPYC).", "r²SCAN single point with band energies (14 atoms, 24 k-points, bands at 45 k-points): 9 s on 16 vCPUs (AMD EPYC).", "r²SCAN single point with band energies, 2 runs (14 atoms, 24 k-points): 17 s (bands at 15 k-points) and 23 s (bands at 26 k-points) on 4 vCPUs (AMD EPYC).", "r²SCAN+SOC single point with band energies, 10 runs (14 atoms, 24 k-points): from 17 s (bands at 6 k-points) to 2.6 min (bands at 137 k-points) on 16 vCPUs, summing to 14 min.", "Gaussian-process model of a hybrid's correction to the bands, 3 runs: 2 to 3 s each on 4 vCPUs (AMD EPYC), summing to 7 s.", "HSE06+SOC single point with band energies, 2 runs (14 atoms, 12 k-points, light settings): 5.4 min (bands at 15 k-points) and 5.5 min (bands at 18 k-points) on 16 vCPUs (AMD EPYC).", "BoltzTraP2, band interpolation and Boltzmann transport, 3 runs (14 atoms, 20 bands): from 15 s (851 irreducible k-points) to 26 s (636 irreducible k-points) on 4 vCPUs (AMD EPYC), summing to 65 s.", "BoltzTraP2, band interpolation and search for valleys (14 atoms, 20 bands, 312 irreducible k-points): 4 s on 4 vCPUs (AMD EPYC).", "Together these used 6.8 vCPU-hours."]}}